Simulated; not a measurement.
{"subject": "A step of wet etching: the Ge–Si bond of GeH(GeH₃)(SiH₃)–SiH₃, attacked in water by HF₂⁻, with 3 further water molecules", "context": "The cluster is a free molecule that stands for one site of SiGe, with no lattice to hold it. The etchant is met in buffered and dilute HF. Clusters and etchants are crossed systematically, so this needn't be a workable etch, and one step's rate isn't a film's etch rate.", "cluster_smiles": "[SiH3][GeH:1]([GeH3])[SiH3:2]", "etchant_smiles": "[F-:3].F", "numbered_atoms": "1 is the centre, 2 leaves it, and 3 or an atom like it attacks. Protons on N, O, S and halogens are free to move, so the names are of the starting forms.", "total_charge": -1, "method": {"search": "A learned potential (OrbMol-v2), with a correction for the solvent that we fitted to DFT, searched at random for the complexes, intermediates and saddles, with protons passing directly or by way of the other molecules. It kept only paths on which the named etchant breaks the named bond, though a water may bind the centre too, and which leave the cluster's other bonds whole. So an attack by another of the molecules, on another bond or on a capping group may be faster. Most of that search ran on a quicker network that we taught to copy the potential, which then refined the lowest. All structures are closed shells, so no path by way of radicals, or of the solid's own electrons and holes, was searched.", "structures_and_vibrations": "B3LYP-D4 in PySCF, in a C-PCM continuum of water with SMD's radii (but at least 2 Å for metals), then converged the lowest candidates, followed each saddle downhill to both its ends by relaxations in short steps, and gave the vibrations, by differences of its forces. Its basis is def2-SVP on H to F, and def2-TZVP on heavier atoms without the main groups' f functions, with diffuse functions on N, chalcogens and halogens. Every structure, vibration and energy here is from DFT or beyond. ", "energies": "Final energies are single points by PySCF, in the def2-TZVPD basis with density fitting, in SMD's continuum of water at 25 °C, with SMD18's radii for Br and I and at least 2 Å for each metal. Elements past Kr have def2's scalar-relativistic core potentials, and there is no other relativity, no spin–orbit coupling and no counterpoise correction. The second continuum is C-PCM, with 1.2 times the van der Waals radii (1.32 Å for H, and at least 2.4 Å for metals) and no surface tensions. The values in a vacuum are on the same structures. There most ions with two or more negative charges don't bind their last electrons, which only the basis holds in. CCSD(T) is a composite estimate of its basis limit in a vacuum, with ωB97M-V's solvation energy added: Hartree–Fock in quadruple zeta, MP2's correlation extrapolated from triple and quadruple zeta (both by PySCF), and Psi4's DLPNO-CCSD(T) less its local MP2 in triple zeta, with its normal cut-offs, but for a tight one on pairs and looser ones on triples. The bases are jun-cc-pV(n+d)Z for H, B to F and Al to Cl, cc-pwCVnZ for the d block, and aug-cc-pwCVnZ less its highest diffuse shell for the heavier p block, with core potentials from Cu on. The d block's outer cores and the heavier p block's d shells are correlated, and other cores are frozen. On 14 small reactions of ours, the local approximation was 0.014 eV (0.6% of their mean size) from canonical CCSD(T) on average, and at most 0.04 eV (3%), and bound every complex a little too weakly.", "charges_and_bond_orders": "Charges, Wiberg's bond orders (both in intrinsic atomic orbitals) and frontier levels are ωB97M-V's in SMD. Atoms are numbered by their lines in that point's own structure, and angles are in degrees.", "free_energies": "A free energy adds to each method's energy the zero-point and thermal terms of a rigid rotor and harmonic oscillator, with Grimme's free-rotor entropy for soft modes, at 1 mol/L. Each state is the lowest arrangement that was found for it, with no symmetry number or entropy of conformers, so values are for one bond. Changes of conformer and of hydrogen bonds, the moves of protons away from an intermediate's centre or within the reactants' and products' complexes, and a metal's uptake of water are all taken to be fast.", "barriers_and_rates": "The barrier is the largest rise in free energy along the path, from the separate reactants, their complex, or any intermediate that is reached before that rise's top. B3LYP-D4, with estimated thermal terms, judges which minima off the path are so reached. But where such a minimum seemed deep enough to raise the barrier, and its way in lay within about 30 kJ/mol of that top, ωB97M-V at 25 °C settles it for all methods. Every method's barrier is along the path that is lowest by ωB97M-V, which needn't be its own lowest. Rates are Eyring's, with no tunnelling or recrossing. The continuum is that of pure water at 25 °C at every temperature, which is a rough stand-in for a hot or concentrated bath, and its own entropy is counted in the energy. Bringing molecules together costs a gas's entropy here, so a barrier from the separate reactants probably grows too fast with temperature, by roughly 15 kJ/mol in 100 K, and these rates give no reliable activation energy."}, "known_errors": "These calculations missed their check against measurements, in every method. On 31 measured rates of molecules in water, ωB97M-V's barriers are 13 kJ/mol (17%) off on average, which is over a hundredfold in rate. It orders 49 of 53 clearly different pairs of molecules' rates rightly, but its differences are about as far off as the measured ones are large. Against 19 etch rates of Si, Ge and their compounds, each taken as one site's barrier, it's 27 kJ/mol (30%) off, and orders only 16 of 21 clear pairs rightly, so it doesn't predict selectivities. Its 22 activation energies are 30 kJ/mol (51%) too low on average. No molecule tested an oxidation, fluoride's attack on Si, or any bond of Si or Ge but Si–O, and nothing tested HfO₂, ZrO₂, a low-k film or any III–V compound but AlN. For bonds of Ge, ωB97M-V rightly makes SiGe slower than Si in TMAH, but with a barrier 40 kJ/mol (46%) too high. That of Ge in H₂O₂ is 57 (83%) too high, which wrongly makes it slower than Si there, though it really etches far faster. In our own tests, three new searches in place of the one, with an earlier and less thorough way of following them up, moved 102 barriers by 4 kJ/mol (6%) on average, 13 of them by over 10, and by at most 26. Converging and vibrating the structures again in a triple-zeta basis on every atom moved 21 smaller cases' barriers by 1.2 kJ/mol (1.4%) on average, and by at most 4. The forces leave out the grid's response. Adding it, on a finer grid, moved 34 structures' free energies by 0.3 kJ/mol on average (0.4% of a typical barrier), and by at most 3.", "separate_reactants": {"about": "The zero of every level is the cluster alone at 1 mol/L, and the etchant together with its waters at 1 mol/L, each in the continuum. The etchant's waters are arranged as in a further search, for forms with fewer hydrogen bonds, whose softer vibrations lower the free energy. ", "cluster": {"centre": "Ge2", "centre's_charge": -0.08, "centre's_neighbours": [{"atoms": "Ge2–Si3", "group": "SiH₃, which leaves", "length_ang": 2.39, "bond_order": 0.99, "charge": 0.45}, {"atoms": "Ge2–Si1", "group": "SiH₃", "length_ang": 2.39, "bond_order": 0.99, "charge": 0.45, "angle_from_the_leaving_atom": 110}, {"atoms": "Ge2–Ge4", "group": "GeH₃", "length_ang": 2.44, "bond_order": 0.99, "charge": 0.29, "angle_from_the_leaving_atom": 110}, {"atoms": "Ge2–H8", "group": "H", "length_ang": 1.547, "bond_order": 0.96, "charge": -0.06, "angle_from_the_leaving_atom": 109}], "highest_filled_eV": -9.432, "lowest_empty_eV": 1.057}, "etchant_with_its_waters": {"molecules": "HF₂⁻ + 3 H₂O", "highest_filled_eV": -11.33, "imaginary_modes_counted_as_real_per_cm": ["52i"]}}, "mechanism": "direct: no adduct of the new group was found to lie on the path", "lowest_path_found": [{"point": "the reactants' complex", "molecules": "Ge₂Si₂H₁₀ + HF₂⁻ + 3 H₂O", "free_energy_at_25_C_kJ_per_mol": {"ωB97M-V": 38.1, "PBE0-D3(BJ)": 35.5, "r²SCAN-D4": 34.2, "LC-ωPBE-D3(BJ)": 38.0, "ωB97M-V in C-PCM": 44.5}, "energy_without_thermal_terms_by_ωB97M-V_kJ_per_mol": -26.8, "centre": "Ge2", "centre's_charge": -0.09, "centre's_neighbours": [{"atoms": "Ge2–Si4", "group": "SiH₃, which leaves", "length_ang": 2.389, "bond_order": 1.0, "charge": 0.44}, {"atoms": "Ge2–Si1", "group": "SiH₃", "length_ang": 2.39, "bond_order": 0.99, "charge": 0.45, "angle_from_the_leaving_atom": 110}, {"atoms": "Ge2–Ge3", "group": "GeH₃", "length_ang": 2.44, "bond_order": 0.99, "charge": 0.29, "angle_from_the_leaving_atom": 110}, {"atoms": "Ge2–H13", "group": "H", "length_ang": 1.542, "bond_order": 0.96, "charge": -0.06, "angle_from_the_leaving_atom": 110}]}, {"point": "saddle 1", "what": "Between the two ends of its descents, Si1–F6 forms, Ge2–F5 forms, Ge2–Si4 breaks and H20 moves from F6 to Si4.", "unstable_mode_per_cm": "495i", "that_mode_mostly_changes": ["F6–H20", "Si4–H20"], "free_energy_at_25_C_kJ_per_mol": {"ωB97M-V": 177.2, "PBE0-D3(BJ)": 186.0, "r²SCAN-D4": 174.2, "LC-ωPBE-D3(BJ)": 193.1, "ωB97M-V in C-PCM": 182.2}, "energy_without_thermal_terms_by_ωB97M-V_kJ_per_mol": 123.3, "centre": "Ge2", "centre's_charge": 0.5, "centre's_neighbours": [{"atoms": "Ge2–Si4", "group": "SiH₃, which leaves", "length_ang": 3.373, "bond_order": 0.11, "charge": 0.01}, {"atoms": "Ge2–Si1", "group": "SiH₃", "length_ang": 2.396, "bond_order": 0.97, "charge": 0.46, "angle_from_the_leaving_atom": 91}, {"atoms": "Ge2–Ge3", "group": "GeH₃", "length_ang": 2.443, "bond_order": 0.97, "charge": 0.29, "angle_from_the_leaving_atom": 91}, {"atoms": "Ge2–F5", "group": "F", "length_ang": 1.897, "bond_order": 0.48, "charge": -0.58, "hydrogen_bonds_accepted": 2, "angle_from_the_leaving_atom": 160}, {"atoms": "Ge2–H13", "group": "H", "length_ang": 1.542, "bond_order": 0.93, "charge": -0.07, "angle_from_the_leaving_atom": 63}], "other_changing_bonds": [{"atoms": "Si1–F6", "length_ang": 3.147, "bond_order": 0}, {"atoms": "Si4–H20", "length_ang": 1.864, "bond_order": 0.52}, {"atoms": "F6–H20", "length_ang": 1.146, "bond_order": 0.38}]}, {"point": "the products' complex", "molecules": "Ge₂SiH₇F₂⁻ + SiH₄ + 3 H₂O", "free_energy_at_25_C_kJ_per_mol": {"ωB97M-V": 35.3, "PBE0-D3(BJ)": 62.2, "r²SCAN-D4": 43.9, "LC-ωPBE-D3(BJ)": 51.8, "ωB97M-V in C-PCM": 35.8}, "energy_without_thermal_terms_by_ωB97M-V_kJ_per_mol": -27.2, "centre": "Ge2", "centre's_charge": 0.59, "centre's_neighbours": [{"atoms": "Ge2–Si4", "group": "SiH₄, which leaves", "length_ang": 4.194, "bond_order": 0, "charge": 0.58}, {"atoms": "Ge2–Si1", "group": "SiH₃", "length_ang": 2.388, "bond_order": 0.97, "charge": 0.41}, {"atoms": "Ge2–Ge3", "group": "GeH₃", "length_ang": 2.433, "bond_order": 0.97, "charge": 0.26}, {"atoms": "Ge2–F5", "group": "F", "length_ang": 1.908, "bond_order": 0.45, "charge": -0.67, "hydrogen_bonds_accepted": 0}, {"atoms": "Ge2–F6", "group": "F", "length_ang": 2.233, "bond_order": 0.22, "charge": -0.66, "hydrogen_bonds_accepted": 2}, {"atoms": "Ge2–H13", "group": "H", "length_ang": 1.54, "bond_order": 0.94, "charge": -0.09}]}], "barrier": {"at_25_C_kJ_per_mol": {"ωB97M-V": 177.2, "PBE0-D3(BJ)": 186.0, "r²SCAN-D4": 174.2, "LC-ωPBE-D3(BJ)": 193.1, "ωB97M-V in C-PCM": 182.2}, "range_over_the_methods_kJ_per_mol": 18.9, "that_range_as_percent_of_ωB97M-V's_barrier": 11, "by_ωB97M-V_it_runs": "from the separate reactants to saddle 1", "its_parts_by_ωB97M-V_kJ_per_mol": {"energy_in_a_vacuum": 89.4, "the_continuum": 34.0, "zero_point_energy": -5.2, "thermal_enthalpy": -0.6, "minus_T_times_entropy": 59.7}, "the_same_rise_by_the_structures'_B3LYP-D4_kJ_per_mol": 187.7}, "rates": [{"celsius": 25, "barrier_by_ωB97M-V_kJ_per_mol": 177.2, "log10_of_the_rate_per_second_with_1_mol_per_L_of_etchant": {"ωB97M-V": -18.2, "PBE0-D3(BJ)": -19.8, "r²SCAN-D4": -17.7, "LC-ωPBE-D3(BJ)": -21.0, "ωB97M-V in C-PCM": -19.1}, "log10_of_the_dilute_rate_constant_from_the_separate_reactants_by_ωB97M-V_L_per_mol_s": -18.2}, {"celsius": 80, "barrier_by_ωB97M-V_kJ_per_mol": 187.6, "log10_of_the_rate_per_second_with_1_mol_per_L_of_etchant": {"ωB97M-V": -14.9, "PBE0-D3(BJ)": -16.2, "r²SCAN-D4": -14.5, "LC-ωPBE-D3(BJ)": -17.2, "ωB97M-V in C-PCM": -15.6}}], "net_reaction": {"about": "That bond's reaction with the neutral reagent, between separate molecules in the continuum with no explicit water, each at 1 mol/L but for water, which is pure. Against eight measured equilibria, ωB97M-V's net reactions are 28 kJ/mol (109%) too favourable for the four in which HF replaces a borate's OH, and 6 (47%) off on average for the rest. Against the NBS tables (Wagman et al., J. Phys. Chem. Ref. Data 11, Suppl. 2, 1982), ωB97M-V in SMD hydrates a lone HF 14 kJ/mol (43%) too weakly, and a water 4 kJ/mol (16%) too strongly, which by itself makes the side with HF too high.", "smiles": "F + [SiH3][GeH]([SiH3])[GeH3] >> [F][GeH]([SiH3])[GeH3] + [SiH4]", "free_energy_at_25_C_kJ_per_mol": {"ωB97M-V": -29.2, "PBE0-D3(BJ)": -10.4, "r²SCAN-D4": -24.6, "LC-ωPBE-D3(BJ)": -17.7, "CCSD(T)": -16.2, "ωB97M-V in C-PCM": -25.3}, "energy_without_thermal_terms_by_ωB97M-V_kJ_per_mol": -18.7}, "other_saddles_or_held_points": {"about": "These are the structures' own B3LYP-D4 energies, with no thermal terms, above the reactants' complex. None is on the paths above.", "list": [{"between": ["the products' complex", "an intermediate with the bond broken and a new group on the centre"], "is_a_saddle": true, "energy_kJ_per_mol": 167.5, "changing_bonds_ang": ["Si–H 1.99", "F–H 1.18", "O–H 1.17", "O–H 1.12"]}, {"between": ["the reactants' complex", "an intermediate with the bond broken and a new group on the centre"], "is_a_saddle": true, "energy_kJ_per_mol": 169.0, "changing_bonds_ang": ["Ge–Si 4.10", "Ge–F 1.87", "Ge–O 3.14"]}, {"between": ["the products' complex", "an intermediate with the bond broken and a new group on the centre"], "is_a_saddle": true, "energy_kJ_per_mol": 200.9, "changing_bonds_ang": ["Si–H 3.47", "F–H 0.94"]}]}, "starts_in_the_search": 8925, "series": ["GeH–SiH₃, with SiH₃ or GeH₃ on the centre, in which what changes is the number of GeH₃ groups on the centre", "GeH(GeH₃)(SiH₃)–SiH₃ with each etchant"], "structures_ang": {"the separate cluster": ["Si 0.939 -1.906 0.818", "Ge -0.486 -0.023 0.448", "Si 0.721 2.012 0.784", "Ge -1.411 -0.095 -1.809", "H 0.193 -3.178 0.631", "H 1.500 -1.887 2.195", "H 2.068 -1.877 -0.148", "H -1.654 -0.079 1.461", "H 1.845 2.096 -0.185", "H -0.163 3.190 0.580", "H 1.283 2.078 2.159", "H -2.207 -1.397 -2.033", "H -0.274 -0.036 -2.849", "H -2.354 1.102 -2.052"], "the reactants' complex": ["Si 0.531 0.356 -3.354", "Ge 0.752 0.294 -0.976", "Ge 3.002 -0.405 -0.342", "Si 0.287 2.453 -0.064", "F -2.424 -2.701 0.523", "F -0.513 -2.931 1.752", "O 0.340 -0.625 2.776", "O -3.076 -0.160 0.056", "O -2.018 0.873 2.457", "H 0.854 -0.966 -3.954", "H 1.459 1.368 -3.925", "H -0.856 0.722 -3.748", "H -0.246 -0.741 -0.420", "H 4.049 0.595 -0.875", "H 3.329 -1.802 -0.911", "H 3.131 -0.465 1.196", "H -1.142 2.818 -0.239", "H 1.115 3.460 -0.780", "H 0.628 2.517 1.380", "H -1.467 -2.817 1.135", "H 0.071 -1.489 2.379", "H 1.077 -0.317 2.226", "H -2.482 0.147 -0.645", "H -2.834 -1.110 0.187", "H -2.394 0.545 1.610", "H -1.172 0.382 2.555"], "saddle 1": ["Si -2.682 0.444 -0.267", "Ge -0.623 -0.506 0.508", "Ge 1.427 0.813 0.659", "Si -1.414 0.247 3.699", "F -0.223 -1.532 -1.037", "F -1.281 2.472 1.689", "O 2.310 -2.584 -1.669", "O 0.292 0.231 -3.091", "O 3.023 -0.102 -2.842", "H -3.284 -0.536 -1.212", "H -2.409 1.700 -1.004", "H -3.638 0.686 0.837", "H -0.743 -1.680 1.500", "H 1.682 1.282 2.099", "H 2.608 -0.061 0.194", "H 1.306 2.032 -0.273", "H -0.207 -0.557 4.109", "H -2.497 -0.800 3.645", "H -1.750 0.972 4.982", "H -1.300 1.553 2.374", "H 2.664 -1.766 -2.082", "H 1.420 -2.316 -1.374", "H 0.030 -0.453 -2.442", "H -0.056 -0.082 -3.940", "H 2.066 0.098 -2.979", "H 3.278 0.446 -2.083"], "the products' complex": ["Si -0.808 -1.298 0.732", "Ge 1.170 -0.838 -0.526", "Ge 2.239 1.345 -0.421", "Si 2.263 -0.379 3.497", "F 2.409 -1.784 0.576", "F -0.280 0.223 -1.853", "O -3.978 0.820 -1.888", "O -2.218 -1.087 -3.019", "O -1.708 2.225 -0.957", "H -1.811 -1.994 -0.117", "H -1.401 -0.022 1.208", "H -0.523 -2.153 1.914", "H 1.443 -1.697 -1.774", "H 2.498 1.890 -1.842", "H 1.322 2.346 0.312", "H 3.585 1.286 0.332", "H 1.296 0.287 2.592", "H 2.186 0.274 4.831", "H 1.920 -1.812 3.650", "H -2.299 -1.933 -2.554", "H -3.272 1.383 -1.501", "H -3.470 0.095 -2.315", "H -1.443 -0.636 -2.588", "H 3.641 -0.230 2.974", "H -1.640 2.200 0.009", "H -1.119 1.488 -1.271"]}, "run_times": ["search by a learned potential (OrbMol-v2) plus a model of solvation (26 atoms): 764 s on 32 vCPUs (AMD EPYC).", "convergence of saddles, with the descents to their ends, by B3LYP-D4 in C-PCM water, in PySCF, 5 runs (26 atoms): 754 to 3,485 s each on 8 vCPUs (AMD EPYC, Intel Xeon).", "relaxation of the lowest candidates by B3LYP-D4 in C-PCM water, in PySCF, 2 runs (26 atoms): 431 to 557 s each on 8 vCPUs (Intel Xeon).", "vibrations by B3LYP-D4 in C-PCM water, in PySCF, 4 runs (14 to 26 atoms): 140 to 953 s each on 16 vCPUs (AMD EPYC, Intel Xeon).", "def2-TZVPD single points in PySCF, in four functionals in SMD water, and in ωB97M-V also in C-PCM and a vacuum, 12 runs (2 to 26 atoms): 11 to 1,168 s each on 4 vCPUs (AMD EPYC, Intel Xeon).", "search by a learned potential (OrbMol-v2) plus a model of solvation, 3 runs (11 to 14 atoms): 22 to 333 s each on 16 vCPUs (AMD EPYC).", "relaxation of the lowest candidates by B3LYP-D4 in C-PCM water, in PySCF, 5 runs (2 to 14 atoms): 12 to 105 s each on 4 vCPUs (AMD EPYC).", "vibrations by B3LYP-D4 in C-PCM water, in PySCF, 4 runs (2 to 12 atoms): 7 to 341 s each on 4 vCPUs (AMD EPYC).", "search by a learned potential (OrbMol-v2) plus a model of solvation, 2 runs (2 to 5 atoms): 11 to 16 s each on 4 vCPUs (AMD EPYC)."]}